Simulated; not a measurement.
{"step": "Al(C2H5)2* → Al(C2H5)* + C2H5*", "face": "Al₃Ti(110)", "about": "Part of a network of reactions for the thermal atomic layer deposition of Al3Ti on itself. The slab was cut from the crystal at rev-vdW-DF2's lattice (a = 3.833, c = 8.610 Å), and is 8.1 Å thick, with its lowest 57% of atoms held and Al outermost. In rev-vdW-DF2 it had the lowest surface energy of 23 endings of 9 low-index faces that aren't polar, each in its smallest cell, at chemical potentials midway between those of the film's equilibria with its two neighbouring solids. In rev-vdW-DF2's tests of this slab with Cl, CO and an adatom, a finer k-mesh than the energies' moved an energy of adsorption by up to 0.03 eV (1.9%), a wider cell (where the site was the same) by 0.007 eV (0.5%), and more held layers by 0.07 eV (4.5%), where the percentages are of those energies' mean size.", "method": "Plane-wave PAW DFT in our DFT code. rev-vdW-DF2 made the structures and vibrations, from starts that learned potentials proposed, and r²SCAN+rVV10, optB88-vdW and RPBE are single points on those structures. optB88-vdW is close kin to rev-vdW-DF2, so their agreement shows little, and RPBE has no dispersion, so it binds large fragments too weakly. A star marks what is adsorbed. Each fragment is alone in its cell on a clean face, where a film that grows is crowded and rough. Energies are electronic, with no zero-point energy unless they say so. The slab is Al66Ti18, with its lowest 48 atoms held, in a cell of 1.40 nm² by 27.5 Å, with a dipole correction. Its k-mesh is 2×2 shifted for structures and 3×3 shifted for energies, which are extrapolated from a Gaussian smearing of 0.2 eV. Each energy had a search for lower electronic states. rev-vdW-DF2's also tested for a magnet, and the other methods have spin only where it found one. Wavenumbers are with the slab held still, so by the reduced mass the stretch of a bond to one of its atoms is too low, by up to about half where that atom is much the lighter. Reactants and products are each at their lowest found, and apart, from runs that aren't among those timed here. Atoms count as bonded within 1.22 times the sum of their covalent radii plus 0.1 Å, and hollows of different stacking aren't told apart.", "search": "The learned potential PET-MAD began 18 scans and 40 guesses with the bonds half made, and refined the lowest, which it also tried at 24 other places. Another learned potential climbed from 32 copies of the lowest tops. DFT tried 3 of the lowest paths, and a lower one may exist. Moves between sites and conformers are taken to be faster than the step. One calculator jumped between all these structures, which is the likely cause of any warning on its trajectory's energy.", "known_errors": ["Against 15 barriers of small molecules on Ru, Rh, Ir and NiAl, derived from measurements (three are those of functionals that match molecular beams, one of them RPBE), the mean absolute error was 0.41 eV (46% of the mean size) in rev-vdW-DF2, 0.50 (55%) in r²SCAN+rVV10, 0.35 (39%) in optB88-vdW and 0.16 (18%) in RPBE. On average rev-vdW-DF2 put the 7 from the gas 0.56 eV (77%) too low, the 5 splittings on the surface 0.29 eV (31%) too low and the 3 recombinations 0.28 eV (22%) too high. In rev-vdW-DF2, 29 differences between them of over 0.2 eV (0.87 on average) were 58% off, and 86% had the right sign. So rev-vdW-DF2 missed our pass mark (0.2 eV and 25%, with differences under 50% off and 85% right in sign). RPBE met it. Trends between faces are barely tested. No measured case had a halogen, a precursor or a large ligand, or was on Mo or a silicide.", "In all 26 whole reactions that were checked against tabulated enthalpies (of metal halides, carbonyls and RuO₄), all four methods put the way from the gaseous precursor to the film too far uphill, by a mean 1.6 to 1.9 eV a molecule (47% to 57% of the mean size). Their spread doesn't show this error, and how it's shared among the steps is unknown.", "A random 162 steps were searched again on PET-MAD alone, about three times as hard and from another seed. In rev-vdW-DF2 its top was over 0.1 eV lower (about 14% of a typical barrier) in 24, and that much higher in 11. Only 10 of the lower ones were converged saddles that lead to the products, and those were at most 0.5 eV lower.", "As a test of the program alone, VASP made r²SCAN+rVV10 single points on the same structures for 1099 steps of smaller fragments without spin. Its barriers differed from our DFT code's by a mean 0.004 eV (0.6% of their mean size), and by at most 0.03."], "outcome": "On the lowest proposed path DFT found no saddle, and its start relaxed straight to the products. The top is no stationary point: DFT relaxed it with its reacting coordinates held where PET-MAD's path was highest, and with springs on any other bond within the adsorbate that was about to part.", "reaction_energy_eV": {"rev-vdW-DF2": 0.03, "r²SCAN+rVV10": 0.05, "optB88-vdW": 0.05, "RPBE": -0.09, "range": "0.14 eV, of values near zero (0.02 eV without RPBE)", "signs": "differ, but only by RPBE's"}, "rates": {"about": "By transition-state theory, at kT/h over the highest in free energy of the top and the two sides, with no tunnelling, diffusion or count of equivalent paths. Where two fragments meet, a constant is per site, and is to be multiplied by both coverages. The adsorbate's atoms vibrate harmonically on a rigid slab, with imaginary modes and those under 50 cm⁻¹ raised to that, which understates the entropy of what is loosely bound.", "°C": [200, 300, 400], "forward": {"rev-vdW-DF2_zero_point_change_to_the_top_eV": -0.01, "rev-vdW-DF2_prefactor_over_the_top_at_300_°C_per_s": "1.2e+12", "log10_rate_constant_per_s": {"rev-vdW-DF2": [12.1, 12.1, 12.1], "r²SCAN+rVV10": [12.5, 12.5, 12.4], "optB88-vdW": [11.9, 11.9, 11.9], "RPBE": [11.1, 11.3, 11.4], "range": [1.4, 1.2, 1.0], "range_without_RPBE": [0.6, 0.6, 0.5]}}, "backward": {"rev-vdW-DF2_zero_point_change_to_the_top_eV": 0.0, "rev-vdW-DF2_prefactor_over_the_top_at_300_°C_per_s": "4.2e+11", "log10_rate_constant_per_s": {"rev-vdW-DF2": [12.0, 11.9, 11.9], "r²SCAN+rVV10": [12.5, 12.4, 12.3], "optB88-vdW": [11.9, 11.8, 11.8], "RPBE": [9.7, 10.0, 10.3], "range": [2.8, 2.4, 2.0], "range_without_RPBE": [0.6, 0.6, 0.5]}}}, "in_rev-vdW-DF2": {"apart": {"Al(C2H5)2*": "Al to 4 Al and 1 Ti", "Al(C2H5)*": "Al to 4 Al and 1 Ti", "C2H5*": "C to 1 Al"}, "along_the_path": {"top": {"eV_against_the_top_on_the_structures_mesh": 0.0, "parting_Al1–C9_Å": 2.54, "bonded": "Al to 4 Al and 1 Ti; C to 1 Al"}, "after": {"eV_against_the_top_on_the_structures_mesh": -0.08, "parting_Al1–C9_Å": 3.22, "bonded": "Al to 4 Al and 1 Ti; C to 1 Al"}}, "at_the_top": {"bonds_to_the_slab_Å": {"Al1–Ti(s)": [2.61], "Al1–Al(s)": [2.71, 2.84, 2.98, 3.05], "C9–Al(s)": [2.1]}, "own_bonds_Å": {"Al1–C2": 1.99, "C2–C5": 1.54, "Al1–C9": 2.54, "C9–C12": 1.53}, "bader_charge_e": -0.66, "bader_charges_e": {"Al1": 0.84, "C2": -0.66, "C5": 0.03, "C9": -0.74, "C12": 0.03}, "work_function_eV": {"clean": 4.3, "with_it": 4.08}, "d_band_centre_of_the_bonded_atoms_when_clean_eV": 1.23, "largest_move_of_a_slab_atom_Å": 0.24, "wavenumbers_cm-1": "42i 40 47 66 82 120 121 167 190 202 217 251 278 381 532 580 615 866 897 924 930 969 973 1149 1163 1191 1207 1361 1365 1387 1398 1422 1437 1441 1452 2893 2906 2908 2912 2917 2953 2958 2971 2971 2978", "structure_Å": "Al1 0.00 0.00 1.32; C2 -0.67 0.59 3.09; H3 -0.76 1.69 3.05; H4 0.06 0.38 3.89; C5 -2.03 -0.04 3.44; H6 -2.44 0.36 4.38; H7 -2.78 0.17 2.65; H8 -1.97 -1.13 3.54; C9 1.35 -1.90 2.32; H10 0.39 -1.80 2.87; H11 1.56 -2.99 2.42; C12 2.46 -1.11 3.03; H13 2.52 -1.35 4.10; H14 3.44 -1.33 2.59; H15 2.32 -0.02 2.94; Ti(s) -0.05 0.15 -1.29; Al(s) 1.34 2.31 -0.02; Al(s) -1.44 -2.03 -0.06; Al(s) -1.42 2.32 -0.06; Al(s) 1.38 -2.05 0.22"}}, "notes": ["In rev-vdW-DF2, r²SCAN+rVV10 the top lies below the reactants or the products, so the barrier is only the rise to the higher of those."], "run_times": ["a search for a fragment's poses with the learned potential PET-MAD (99 atoms): 605 s on 16 vCPUs (AMD EPYC).", "a search for a step's saddles with the learned potential PET-MAD (99 atoms): 737 s on 16 vCPUs (AMD EPYC).", "rev-vdW-DF2 search for a saddle and its ends in our DFT code, with the learned potential PET-MAD choosing the steps, 2 runs (99 atoms): 112 to 583 s each on 16 vCPUs (AMD EPYC).", "rev-vdW-DF2 relaxation of a slab in our DFT code (84 atoms): 22 s on 16 vCPUs (AMD EPYC).", "rev-vdW-DF2 single point on a slab in our DFT code, with a search for lower electronic states, 3 runs (84 to 99 atoms): 15 to 220 s each on 16 vCPUs (AMD EPYC).", "r²SCAN+rVV10 single point on a slab in our DFT code, with a search for lower electronic states, 2 runs (84 to 99 atoms): 85 to 109 s each on 16 vCPUs (AMD EPYC).", "optB88-vdW single point on a slab in our DFT code, with a search for lower electronic states, 2 runs (84 to 99 atoms): 29 to 96 s each on 16 vCPUs (AMD EPYC, Intel Xeon).", "RPBE single point on a slab in our DFT code, with a search for lower electronic states, 2 runs (84 to 99 atoms): 21 to 31 s each on 16 vCPUs (AMD EPYC).", "searches for saddles and their ends with a learned potential, and not DFT (99 atoms): 11 s on one shared H100.", "rev-vdW-DF2 force constants of an adsorbate by finite differences in our DFT code, 3 runs (99 atoms): 371 to 659 s each on 16 vCPUs (AMD EPYC, Intel Xeon)."]}